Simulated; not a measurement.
{"formula": "C15H15Hf", "space_group": "P6_3/m", "property": "electric field gradients and quadrupole couplings", "method": {"name": "r²SCAN+rVV10", "program": "dft", "known_error": "In our tests on 74 crystals, none a known magnet or with a U, 83 quadrupole couplings lay typically 10% from the measured ones, but small ones can be far off, and in four salts with nearly degenerate d orbitals Fe's Mössbauer splittings were mostly 1.6 to 3 times too large."}, "notes": ["The gradients are for atoms at rest. Vzz is the tensor's principal value of largest size. A coupling is the size of eQVzz/h, for the isotope's tabulated quadrupole moment Q (Stone, IAEA, INDC(NDS)-0833, 2021). A site's number counts its element's sites in the structure's order.", "Spin–orbit coupling is left out, which can move the gradients at and beside Hf. In our tests it moved some heavy elements' by next to nothing, and Bi's in Bi₂Se₃ by over half.", "The gradients are those of the magnetic state, whose order, uneven filling of the orbitals or slight distortion can give a site a gradient or an asymmetry that the structure's symmetry forbids. Where it makes a site's atoms differ, the largest is given. An NQR line leaves out the hyperfine field of that order, which would split it.", "Our tests had no ²H. Where water or a CH₃, NH₃ or NH₄ group turns, a measured coupling is an average, and can be far smaller.", "The remaining notes are on the crystal's structure and ground state.", "Without a U, the gap in r²SCAN+rVV10 of a compound with moments on an open d shell can be several times too narrow.", "r²SCAN+rVV10 can choose the wrong magnetic order, or give one to a crystal that really has none."], "caution": "The crystal's structure or ground state is in some doubt; see the notes after the results.", "structure": {"cell": {"a": 7.884, "c": 9.983}, "sites": [["Hf", "2c", "1/3", "2/3", 0.25], ["C", "6h", 0.121, 0.2948, 0.25], ["C", "12i", 0.0218, 0.4369, 0.6797], ["C", "12i", 0.1044, 0.7581, 0.1353], ["H", "6h", 0.2657, 0.036, 0.25], ["H", "12i", 0.0994, 0.5637, 0.6159], ["H", "12i", 0.1314, 0.8077, 0.0326]], "relaxed_in": "r²SCAN+rVV10", "starting_structure": "a measured one from the Crystallography Open Database"}, "values": {"sites": {"Hf": {"Vzz_1e21_V_per_m2": 0.0}, "C1": {"Vzz_1e21_V_per_m2": 1.99, "asymmetry": 0.42}, "C2": {"Vzz_1e21_V_per_m2": 1.96, "asymmetry": 0.11}, "C3": {"Vzz_1e21_V_per_m2": 1.82, "asymmetry": 0.17}, "H1": {"Vzz_1e21_V_per_m2": 2.96, "asymmetry": 0.06, "Vzz_axis": "at right angles to c (towards a neighbouring C)", "isotope": "2H", "quadrupole_coupling_size_MHz": 0.204, "highest_NQR_line_MHz": 0.156}, "H2": {"Vzz_1e21_V_per_m2": 2.97, "asymmetry": 0.05, "Vzz_axis": "towards a neighbouring C", "isotope": "2H", "quadrupole_coupling_size_MHz": 0.205, "highest_NQR_line_MHz": 0.157}, "H3": {"Vzz_1e21_V_per_m2": 2.97, "asymmetry": 0.07, "Vzz_axis": "towards a neighbouring C", "isotope": "2H", "quadrupole_coupling_size_MHz": 0.205, "highest_NQR_line_MHz": 0.157}}}, "ground_state": {"method": "r²SCAN+rVV10", "program": "dft", "energy_above_hull_meV_per_atom": 200, "magnetic_order": "ferromagnetic", "kind_of_order_is_decided_in_this_method": false}, "notes_on_the_results": {"notes": ["At Hf, Vzz is under 0.005 in size, and is counted as zero.", "The remaining notes are on the crystal's structure and ground state.", "Its volume ends 5% smaller than in the measured structure from which it began. The calculation leaves out thermal and zero-point expansion.", "The magnetic order is undecided, since the lowest states are too close to rank with confidence.", "The gap depends on the order: in r²SCAN+rVV10 and on the same k-points, another state, with opposed spins and no net moment, has a gap that is 0.08 eV wider."]}, "run_times": {"this_property": ["r²SCAN+rVV10 single point with electric field gradients (62 atoms, 144 k-points, spin-polarised): 48 s on 16 vCPUs (AMD EPYC)."]}}